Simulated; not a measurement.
{"property": "energy of a planar fault", "host": "InAs", "host_structure": "wurtzite", "fault": "I3 (T2) stacking fault on (0 0 0 1)", "series": ["The I3 (T2) stacking fault on (0 0 0 1) in wurtzite crystals", "Planar faults in wurtzite InAs"], "definition": "The energy is the excess over the perfect crystal, for each unit of the fault's area. A negative energy means that the faulted crystal lies below the perfect one.", "method": "r²SCAN, with plane waves and PAW, in a periodic cell of 32 atoms with no vacuum, and one fault in its 57 Å. The stacking defines the structure, so none was searched for. The atoms and the cell relaxed along the normal, keeping the threefold symmetry. The plane waves faded out smoothly about a cutoff of 390 eV, with Gaussian smearing of 0.01 eV, and energies are taken to zero width. It was relaxed on 6×6×1 k-points, and its energy is on 11×11×1. The DFT code's search for lower electronic states ran on each final structure, and included magnetic ones. HSE06, PBEsol and LDA repeated it as single points on r²SCAN's structures, at 300, 300 and 300 eV. The structures were scaled by 0.996 for PBEsol and 0.986 for LDA, which brings the pure host to that functional's own volume. HSE06 took the coarser mesh, and its energies add r²SCAN's change from that to the finer one. TASK gave band edges alone. There is no spin–orbit coupling, and no vibration or temperature. Neighbours are listed out to 3.22 Å, or to 1.22 times the nearest one's distance if that is more.", "known_errors": "Against measured intrinsic, I2 and single Shockley faults in 20 semiconductors, the median error was 10% (6 mJ/m²) in r²SCAN, 11% in HSE06, 18% in PBEsol and 29% in LDA. r²SCAN missed by a factor of 1.7 to 4.6 in ZnO, where it was low, and in GaN, InN, BeO, ZnS and ZnSe, where it was high. Other stackings' energies weren't checked. Cells half as long again moved 14 faults' energies by 1.2 mJ/m² (0.5%) on average, and at most by 9 (2.5%).", "fault_energy_mJ_per_m2": {"r2SCAN": -30.2, "HSE06": -27.6, "PBEsol": -32.4, "LDA": -36.3}, "agreement": "The methods agree on the sign. They span 8.7, or 28% of their mean size.", "band_edges": {"about": "These are one-electron levels of the repeated cell, with no exciton. Each shift is from the perfect crystal's edge, aligned by the atoms' potentials midway between faults, and a narrowing over the gap means that the bands overlap. r²SCAN looked for the edges at the crystal's valleys and along lines of the plane's zone, and the other functionals took its best k-points, which are in the cell's first two reciprocal vectors. A share is a level's within 10 Å of a fault's middle, where 38% of the atoms lie. A level that the fault binds weakly or repels depends on the faults' spacing, and on the field that their steps of potential leave between them. A shift away from the gap comes from the repetition, and a lone fault has none. Against 12 measured falls of an exciton's energy at stacking faults, HSE06's narrowing had a median error of 23% (0.03 eV). It was within 15% for six of seven faults in 4H-SiC and 78% too large for the (4,1) fault, and 31 to 52% too small in GaN, ZnO and GaAs. Other boundaries' levels weren't checked. Cells half as long again moved five narrowings by 0.02 eV (14%) on average, and more than doubled 3C-SiC's, which is polar.", "HSE06": {"perfect_gap_eV": 0.395, "narrowing_eV": 0.006, "last_filled_level": {"shift_eV": -0.005, "share_near_a_fault": 0.27, "k_in_the_plane": [0.0, 0.0]}, "first_empty_level": {"shift_eV": -0.011, "share_near_a_fault": 0.39, "k_in_the_plane": [0.0, 0.0]}}, "r2SCAN": {"perfect_gap_eV": 0.139, "narrowing_eV": 0.007, "last_filled_level": {"shift_eV": -0.004, "share_near_a_fault": 0.27, "k_in_the_plane": [0.0, 0.0]}, "first_empty_level": {"shift_eV": -0.011, "share_near_a_fault": 0.39, "k_in_the_plane": [0.0, 0.0]}}, "TASK": {"perfect_gap_eV": 0.74, "narrowing_eV": 0.009, "last_filled_level": {"shift_eV": -0.003, "share_near_a_fault": 0.28, "k_in_the_plane": [0.0, 0.0]}, "first_empty_level": {"shift_eV": -0.012, "share_near_a_fault": 0.4, "k_in_the_plane": [0.0, 0.0]}}, "agreement_on_the_narrowing": "Every method is within 0.01 of zero."}, "rise_in_an_electron's_potential_energy_across_the_fault_towards_the_cation_face_eV": {"r2SCAN": -0.025, "HSE06": -0.028, "PBEsol": -0.016, "LDA": -0.012}, "at_the_fault_r2SCAN": {"energy_for_each_cell_of_the_plane_meV": -30.3, "area_of_that_cell_ang2": 16.09, "on_the_coarser_mesh_mJ_per_m2": -29.2, "expansion_along_the_normal_ang": -0.025, "before_relaxing_mJ_per_m2": -29.4, "layers_by_cubic_or_hexagonal_stacking": "hhhhhhhchchhhhhh", "nearest_inequivalent_atoms": [{"element": "In", "height_ang": -4.86, "stacking": "cubic", "neighbours_ang": "4 As at 2.642", "bader_charge_e": 0.85}, {"element": "As", "height_ang": -2.22, "stacking": "cubic", "neighbours_ang": "4 In at 2.643", "bader_charge_e": -0.85}, {"element": "In", "height_ang": -1.33, "stacking": "hexagonal", "neighbours_ang": "3 As at 2.643, 1 As at 2.654", "bader_charge_e": 0.85}, {"element": "As", "height_ang": 1.33, "stacking": "hexagonal", "neighbours_ang": "3 In at 2.641, 1 In at 2.654", "bader_charge_e": -0.85}, {"element": "In", "height_ang": 2.21, "stacking": "cubic", "neighbours_ang": "4 As at 2.642", "bader_charge_e": 0.85}, {"element": "As", "height_ang": 4.86, "stacking": "cubic", "neighbours_ang": "4 In at 2.643", "bader_charge_e": -0.85}]}, "perfect_crystal_r2SCAN": {"space_group": "P6_3mc (186)", "unstrained_cell_to_which_the_indices_refer": {"a_ang": 4.311, "b_ang": 4.311, "c_ang": 7.084, "alpha": 90.0, "beta": 90.0, "gamma": 120.0}, "bulk_modulus_at_fixed_shape_and_sites_GPa": 57, "unstrained_gap_eV": 0.14, "atoms": [{"element": "As", "neighbours_ang": "3 In at 2.643, 1 In at 2.652", "bader_charge_e": -0.86}, {"element": "In", "neighbours_ang": "3 As at 2.643, 1 As at 2.652", "bader_charge_e": 0.86}]}, "structure_r2SCAN": {"space_group": "P3m1 (156)", "cell_ang": [[4.311, 0.0, 0.0], [2.155, 3.733, 0.0], [0.0, 0.0, 56.651]], "atoms_ang": ["In 0.000 0.000 0.012", "As 0.000 0.000 2.664", "In 2.155 1.244 3.554", "As 2.155 1.244 6.206", "In 0.000 0.000 7.096", "As 0.000 0.000 9.749", "In 2.155 1.244 10.638", "As 2.155 1.244 13.291", "In 0.000 0.000 14.180", "As 0.000 0.000 16.833", "In 2.155 1.244 17.723", "As 2.155 1.244 20.375", "In 0.000 0.000 21.265", "As 0.000 0.000 23.918", "In 2.155 1.244 24.803", "As 2.155 1.244 27.447", "In 4.311 2.489 28.337", "As 4.311 2.489 30.991", "In 2.155 1.244 31.876", "As 2.155 1.244 34.520", "In 0.000 0.000 35.410", "As 0.000 0.000 38.063", "In 2.155 1.244 38.953", "As 2.155 1.244 41.605", "In 0.000 0.000 42.495", "As 0.000 0.000 45.147", "In 2.155 1.244 46.037", "As 2.155 1.244 48.689", "In 0.000 0.000 49.579", "As 0.000 0.000 52.231", "In 2.155 1.244 53.121", "As 2.155 1.244 55.773"]}, "run_times": ["r²SCAN relaxation of the perfect crystal, in the DFT code (4 atoms): 15 s on 8 vCPUs (AMD EPYC).", "r²SCAN relaxation of a fault, with single points of it and of the perfect crystal, in the DFT code (32 atoms): 230 s on 16 vCPUs (AMD EPYC 9755).", "HSE06 single points on r²SCAN's structures, in the DFT code (32 atoms): 361 s on 16 vCPUs (AMD EPYC).", "PBEsol search for the perfect crystal's volume, in the DFT code (4 atoms): 21 s on 8 vCPUs (Intel Xeon).", "PBEsol single points on r²SCAN's structures, in the DFT code (32 atoms): 92 s on 16 vCPUs (Intel Xeon).", "LDA search for the perfect crystal's volume, in the DFT code (4 atoms): 19 s on 8 vCPUs (Intel Xeon).", "LDA single points on r²SCAN's structures, in the DFT code (32 atoms): 145 s on 16 vCPUs (Intel Xeon).", "TASK single points on r²SCAN's structures, in the DFT code (32 atoms): 133 s on 16 vCPUs (AMD EPYC)."]}